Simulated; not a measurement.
{"formula": "NaAcRuH6", "space_group": "P3m1", "property": "refractive index and optical absorption", "method": {"name": "r²SCAN by independent particles, moved to HSE06's gap, without excitons, local fields, phonons or spin–orbit coupling", "program": "dft", "known_error": "In our tests on 54 crystals with direct gaps over 1.2 eV, it missed the refractive index measured below the gap by 3% on average, while Abbe numbers were about a quarter too high, and absorption near the edge was often only half the measured."}, "notes": ["If this gap lies between the filled and the empty d levels of Ru, excitations within that shell can absorb light far below it.", "The onsets share the error of HSE06's gap. In our tests on 13 compounds of Ru, Rh or Os without moments, to which it gave under 2.3 eV, HSE06's gap was always wider than the measured one, by 0.35 eV on average.", "The remaining notes are on the crystal's structure and ground state.", "The gap in r²SCAN is typically 20 to 30% too narrow, by our tests."], "structure": {"cell": {"a": 5.049, "c": 4.564}, "sites": [["Na", "1a", 0, 0, 0], ["Ac", "1b", "1/3", "2/3", 0.4866], ["Ru", "1c", "2/3", "1/3", 0.1815], ["H", "3d", 0.5028, 0.4972, 0.9699], ["H", "3d", 0.8252, 0.1748, 0.3979]], "relaxed_in": "r²SCAN", "starting_structure": "a calculated one from the Alexandria database"}, "values": {"refractive_index_at_long_wavelengths": 2.25, "electronic_permittivity": 5.05, "refractive_index_at_589_nm": 2.35, "refractive_index_at_589_nm_by_polarisation": {"across c": 2.38, "along c": 2.27}, "birefringence_at_long_wavelengths": 0.097, "birefringence_at_589_nm": 0.114, "abbe_number": null, "onset_of_direct_absorption_at_1_per_μm_eV": 3.07, "onset_above_band_gap_eV": 0.51, "onset_of_direct_absorption_at_10_per_μm_eV": 3.71, "direct_absorption_at_589_nm_per_μm": 0, "efficiency_of_an_ideal_solar_cell_0.5_μm_thick_by_direct_absorption_percent": 4.1}, "ground_state": {"method": "r²SCAN", "program": "dft", "energy_above_hull_meV_per_atom": 0, "magnetic_order": "none"}, "notes_on_the_results": {"notes": ["Every transition is moved up by 0.96 eV, which makes the least direct gap 2.56 eV, as in HSE06. That is also its band gap.", "The transition across r²SCAN's least direct gap, at H, is forbidden or nearly so: its Kane energy 2|p|²/m is under 0.01 eV. The first transition at that point whose mean Kane energy is 1 eV or more lies 2.45 eV higher.", "Direct absorption that is under 1 per μm, but can still matter in a thick piece, begins at the least direct gap of 2.56 eV.", "The polarisations' onsets lie close together: their spread, from where one reaches 1 per μm to where all do, is 0.04 eV.", "Up to 10 eV, the mean ε₂, smoothed by 0.1 eV, has peaks of 2.2 at 3.9 eV, 5.8 at 5.3 eV and 12 at 6.8 eV.", "The mean index rises by 0.0887 from 656 to 486 nm, for an Abbe number of 15.2, which doesn't count, since the crystal absorbs at or near those wavelengths.", "Sunlight (AM1.5G) offers 5.5 mA/cm² above the band gap of 2.56 eV, of which a film 500 nm thick on a mirror, with no reflection at its front, absorbs 2.0. With only the radiative loss of a perfect absorber with that gap, a film's efficiency would be 4.1%."]}, "run_times": {"this_property": ["HSE06 single point with band energies (9 atoms, 5×5×5 k-mesh, bands at 5 k-points): 19 s on 16 vCPUs (AMD EPYC).", "r²SCAN single point with independent-particle optics, 2 runs (9 atoms, 180 k-points): 10 s (1 k-point for the optics, 30 empty bands) and 3.0 min (42 empty bands, k·p interpolation between the k-points) on 4 vCPUs (AMD EPYC).", "Together these used 18 vCPU-minutes."]}}